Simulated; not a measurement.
{"material": "amorphous BLaO₃ on GaSb", "family": "amorphous insulators on silicon, germanium and other cubic channels", "design": {"channel": "GaSb", "host": "La", "guest": "B", "share": 0.5, "nitrogen": 0}, "what": "one periodic stack of amorphous BLaO₃ and GaSb(001), with two interfaces", "formula": "Ga48La32B32O108Sb40", "method": "A stack is periodic, with two abrupt interfaces on GaSb(001), and has no native oxide, interlayer, hydrogen or fixed charge. Both of the channel's faces end in Ga. The insulator has just enough extra anions to take the electrons of the faces' cut bonds. The insulator was melted and quenched between the faces by the learned potential PET-MAD, with every mass set to 25 u, under restraints that keep the channel whole, its back bonds free of anions, the anions apart and the film unpolarised. Then r²SCAN relaxed it for up to about eight steps at one k-point, with the channel's inner planes held, and lined up the two sides by the potentials at their atoms. The insulator's edges are medians over 6 cells of the glass alone, which PET-MAD quenched and r²SCAN relaxed. They are from PBE0 with 1/ε∞ of exact exchange, in one snapshot of PET-MAD's zero-point and 300 K vibrations. The channel's edges are HSE06's at r²SCAN's lattice, with the valence edge raised as spin–orbit coupling raises r²SCAN's. The code is our DFT code, but for the channel's lattice and spin–orbit shift and the glass's ε∞, which are VASP's.", "check_against_measurements": {"summary": "This method failed its check, against internal photoemission from one group on 12 channels and photoemission from seven groups on silicon. Between channels, a change in the insulator's conduction edge over the channel's valence edge was 0.68 eV off (root mean square), where 0.5 was allowed and predicting no change gives 0.70. A change of insulator was 0.69 eV off for electrons, against 0.64, and 0.87 for holes, against 0.92. Without silica, both were about twice as far off as predicting no change. Against internal photoemission, the conduction edges of insulators other than silica lay 0.5 eV too low on silicon, on average, and 0.5 eV too high on germanium. Barriers for holes were 0.7 eV too high on average, and Al₂O₃'s and HfO₂'s on silicon 0.9 to 2.3 eV too high. Nine of the alloy channels weren't compared, SiGe among them. The channel's gap, which the barrier for electrons subtracts, is unchecked, as are the density, the permittivity and the bonds.", "properties": {}}, "caveats": ["The potential feels no long-range field, and it sets where the ions near the interface end up, and so the interface's dipole. Melting eight pairs again in r²SCAN moved their mean barriers by up to 0.7 eV, and the standard errors leave that out.", "A stack has a gap if r²SCAN gives it over 0.3 eV at its one k-point. The others are averaged in, and the mean is unsound if they are the majority.", "By our own rule, a cell is partly crystallised if its cations' strongest Bragg peak is over half a perfect crystal's. Glassy ones have 0.15 to 0.4 of it, and some lie between.", "The hybrid's gaps of these glasses can miss those of real films by about 2 eV either way. Silica's is 9.9 eV against a measured 8.9 (Afanas'ev and Stesmans, 2000)."], "this_stack": {"electron_barrier_ev": 2.648, "hole_barrier_ev": 3.609, "r2scan_gap_at_one_k_point_ev": 1.022}, "mean_of_all_stacks": {"electron_barrier_ev": 3.051, "hole_barrier_ev": 3.205, "percent_with_a_gap": 90.0}, "partly_crystallised": false, "strongest_bragg_peak_of_the_cations": 0.091, "mean_atom_of_the_channel_faces": {"bonds_to_insulator_anions": 2.0, "bonds_to_insulator_cations": 0.0, "bonds_along_the_face": 0.0, "share_with_under_four_bonds": 0.0}, "largest_force_left_ev_angstrom": 0.618, "quench_ps": 13.8, "structure_from_learned_potential": {"lattice_angstrom": [[12.272, 0.0, 0.0], [0.0, 12.272, 0.0], [0.0, 0.0, 34.054]], "sites_fractional": [["Ga", 0.0068, 0.9994, 0.4391], ["Ga", 0.2255, 0.1965, 0.4472], ["Ga", 0.0036, 0.4929, 0.4485], ["Ga", 0.2695, 0.7531, 0.4538], ["Ga", 0.4633, 0.9491, 0.4634], ["Ga", 0.7981, 0.2896, 0.4538], ["Ga", 0.5456, 0.5415, 0.4428], ["Ga", 0.7215, 0.7373, 0.4415], ["Sb", 0.133, 0.365, 0.4066], ["Sb", 0.3814, 0.1012, 0.4089], ["Sb", 0.1373, 0.8665, 0.4043], ["Sb", 0.3761, 0.6244, 0.4054], ["Sb", 0.6308, 0.3649, 0.411], ["Sb", 0.8764, 0.1353, 0.4043], ["Sb", 0.6146, 0.8916, 0.407], ["Sb", 0.8905, 0.6347, 0.4079], ["Ga", 0.0019, 0.2537, 0.3587], ["Ga", 0.2513, 0.9983, 0.3594], ["Ga", 0.0054, 0.753, 0.3598], ["Ga", 0.2526, 0.4983, 0.3612], ["Ga", 0.4996, 0.2452, 0.3637], ["Ga", 0.7487, 0.0046, 0.3612], ["Ga", 0.5029, 0.7529, 0.3613], ["Ga", 0.7483, 0.5082, 0.367], ["Sb", 0.125, 0.125, 0.3153], ["Sb", 0.375, 0.375, 0.3153], ["Sb", 0.125, 0.625, 0.3153], ["Sb", 0.375, 0.875, 0.3153], ["Sb", 0.625, 0.125, 0.3153], ["Sb", 0.875, 0.375, 0.3153], ["Sb", 0.625, 0.625, 0.3153], ["Sb", 0.875, 0.875, 0.3153], ["Ga", 0.0, 0.0, 0.2703], ["Ga", 0.25, 0.25, 0.2703], ["Ga", 0.0, 0.5, 0.2703], ["Ga", 0.25, 0.75, 0.2703], ["Ga", 0.5, 0.0, 0.2703], ["Ga", 0.75, 0.25, 0.2703], ["Ga", 0.5, 0.5, 0.2703], ["Ga", 0.75, 0.75, 0.2703], ["Sb", 0.125, 0.375, 0.2252], ["Sb", 0.375, 0.125, 0.2252], ["Sb", 0.125, 0.875, 0.2252], ["Sb", 0.375, 0.625, 0.2252], ["Sb", 0.625, 0.375, 0.2252], ["Sb", 0.875, 0.125, 0.2252], ["Sb", 0.625, 0.875, 0.2252], ["Sb", 0.875, 0.625, 0.2252], ["Ga", 0.0, 0.25, 0.1802], ["Ga", 0.25, 0.0, 0.1802], ["Ga", 0.0, 0.75, 0.1802], ["Ga", 0.25, 0.5, 0.1802], ["Ga", 0.5, 0.25, 0.1802], ["Ga", 0.75, 0.0, 0.1802], ["Ga", 0.5, 0.75, 0.1802], ["Ga", 0.75, 0.5, 0.1802], ["Sb", 0.125, 0.125, 0.1351], ["Sb", 0.375, 0.375, 0.1351], ["Sb", 0.125, 0.625, 0.1351], ["Sb", 0.375, 0.875, 0.1351], ["Sb", 0.625, 0.125, 0.1351], ["Sb", 0.875, 0.375, 0.1351], ["Sb", 0.625, 0.625, 0.1351], ["Sb", 0.875, 0.875, 0.1351], ["Ga", 0.9998, 0.0054, 0.0888], ["Ga", 0.2457, 0.2501, 0.091], ["Ga", 0.9989, 0.505, 0.0907], ["Ga", 0.2455, 0.7536, 0.0886], ["Ga", 0.5036, 0.9979, 0.091], ["Ga", 0.7476, 0.2533, 0.0871], ["Ga", 0.5029, 0.5009, 0.0877], ["Ga", 0.7449, 0.7497, 0.089], ["Sb", 0.1336, 0.3875, 0.0468], ["Sb", 0.3832, 0.1337, 0.0473], ["Sb", 0.135, 0.8919, 0.0418], ["Sb", 0.3741, 0.6295, 0.0439], ["Sb", 0.6261, 0.3823, 0.0376], ["Sb", 0.8875, 0.1411, 0.0435], ["Sb", 0.6139, 0.8704, 0.043], ["Sb", 0.8729, 0.6244, 0.0442], ["Ga", 0.9932, 0.3055, 0.9985], ["Ga", 0.3172, 0.9881, 0.9966], ["Ga", 0.9657, 0.7911, 0.0074], ["Ga", 0.2752, 0.4842, 0.9978], ["Ga", 0.461, 0.2858, 0.998], ["Ga", 0.7601, 0.9971, 0.0102], ["Ga", 0.4739, 0.7599, 0.9928], ["Ga", 0.7851, 0.4791, 0.9924], ["B", 0.6911, 0.0815, 0.6058], ["O", 0.712, 0.421, 0.7911], ["O", 0.7715, 0.1137, 0.6936], ["La", 0.4422, 0.1527, 0.8219], ["O", 0.5801, 0.0024, 0.9132], ["B", 0.3983, 0.1489, 0.9306], ["B", 0.6577, 0.3228, 0.8776], ["B", 0.3883, 0.6366, 0.828], ["B", 0.7459, 0.6741, 0.8054], ["O", 0.4915, 0.4967, 0.6258], ["B", 0.7854, 0.1546, 0.6574], ["O", 0.1674, 0.2162, 0.6712], ["O", 0.0075, 0.7599, 0.956], ["O", 0.3109, 0.7433, 0.8927], ["B", 0.2898, 0.4401, 0.5404], ["La", 0.8566, 0.4348, 0.8433], ["B", 0.2427, 0.6783, 0.8722], ["O", 0.9963, 0.3032, 0.8693], ["O", 0.9257, 0.8937, 0.8531], ["O", 0.7733, 0.6985, 0.7656], ["O", 0.3547, 0.9746, 0.8269], ["O", 0.4573, 0.3472, 0.7382], ["O", 0.3799, 0.1531, 0.6014], ["O", 0.3809, 0.1595, 0.8908], ["La", 0.4388, 0.371, 0.8993], ["La", 0.1424, 0.4063, 0.6423], ["B", 0.4508, 0.0177, 0.7346], ["O", 0.2035, 0.1503, 0.7829], ["O", 0.9317, 0.0883, 0.8414], ["La", 0.1957, 0.753, 0.6356], ["O", 0.7888, 0.2504, 0.5079], ["B", 0.9899, 0.6474, 0.6274], ["La", 0.5272, 0.472, 0.7845], ["La", 0.9835, 0.6997, 0.8455], ["La", 0.6136, 0.5698, 0.6722], ["O", 0.2465, 0.5418, 0.5318], ["O", 0.1989, 0.5441, 0.9569], ["O", 0.1075, 0.2036, 0.5294], ["B", 0.6815, 0.0449, 0.9281], ["O", 0.1402, 0.6572, 0.8865], ["O", 0.3411, 0.0678, 0.9494], ["O", 0.6812, 0.8372, 0.9171], ["O", 0.5289, 0.7665, 0.6673], ["O", 0.2148, 0.4633, 0.7085], ["O", 0.9691, 0.966, 0.6753], ["O", 0.2734, 0.6334, 0.8361], ["O", 0.6137, 0.3124, 0.5326], ["O", 0.1417, 0.9325, 0.6174], ["O", 0.6587, 0.2415, 0.7713], ["La", 0.6701, 0.9219, 0.6792], ["O", 0.5187, 0.6835, 0.9508], ["B", 0.4304, 0.4036, 0.6284], ["O", 0.8518, 0.931, 0.5434], ["B", 0.7366, 0.3133, 0.7838], ["B", 0.2523, 0.5693, 0.7049], ["B", 0.6042, 0.6789, 0.5121], ["La", 0.954, 0.6865, 0.7218], ["La", 0.0476, 0.2294, 0.8094], ["O", 0.3941, 0.4182, 0.5462], ["O", 0.5759, 0.6972, 0.5502], ["La", 0.7365, 0.1207, 0.8326], ["La", 0.1377, 0.5296, 0.7809], ["O", 0.5382, 0.9053, 0.6206], ["B", 0.7152, 0.7554, 0.7371], ["O", 0.8819, 0.6135, 0.6318], ["B", 0.0663, 0.9232, 0.6888], ["O", 0.7522, 0.9907, 0.6161], ["O", 0.3756, 0.3929, 0.9738], ["La", 0.486, 0.1698, 0.5407], ["O", 0.5832, 0.2487, 0.8633], ["La", 0.9679, 0.361, 0.5347], ["O", 0.6531, 0.7069, 0.8222], ["O", 0.6977, 0.0642, 0.9665], ["B", 0.0953, 0.9783, 0.8992], ["O", 0.824, 0.616, 0.8237], ["B", 0.7878, 0.6587, 0.6118], ["O", 0.9747, 0.3694, 0.6841], ["B", 0.9982, 0.3991, 0.7223], ["O", 0.0465, 0.3206, 0.7461], ["La", 0.944, 0.9122, 0.6054], ["La", 0.2653, 0.047, 0.6467], ["O", 0.4901, 0.3047, 0.6229], ["O", 0.0738, 0.5092, 0.4992], ["O", 0.3235, 0.3959, 0.6342], ["O", 0.0081, 0.0228, 0.9179], ["O", 0.9038, 0.3925, 0.4687], ["O", 0.9979, 0.0494, 0.5291], ["O", 0.4099, 0.9155, 0.7455], ["B", 0.0714, 0.111, 0.5089], ["O", 0.0347, 0.7059, 0.7794], ["O", 0.3625, 0.8588, 0.6501], ["O", 0.4063, 0.35, 0.8272], ["O", 0.8645, 0.3595, 0.9783], ["O", 0.4186, 0.6969, 0.7961], ["B", 0.2953, 0.3701, 0.8316], ["O", 0.7641, 0.0564, 0.9015], ["O", 0.1475, 0.9926, 0.7031], ["O", 0.7626, 0.7492, 0.7003], ["B", 0.7249, 0.3084, 0.5341], ["O", 0.6245, 0.4274, 0.8865], ["O", 0.7816, 0.7656, 0.6037], ["La", 0.5357, 0.8593, 0.806], ["O", 0.2471, 0.6351, 0.7381], ["La", 0.6158, 0.6544, 0.8985], ["La", 0.8686, 0.8721, 0.924], ["B", 0.8912, 0.0264, 0.7688], ["La", 0.9146, 0.201, 0.9178], ["O", 0.2843, 0.2216, 0.4994], ["O", 0.4575, 0.5721, 0.8485], ["O", 0.362, 0.8572, 0.9741], ["La", 0.0022, 0.1616, 0.6962], ["O", 0.69, 0.1669, 0.6332], ["O", 0.7108, 0.5778, 0.6082], ["O", 0.8794, 0.1964, 0.6425], ["O", 0.9974, 0.4014, 0.5969], ["La", 0.5672, 0.4947, 0.5612], ["O", 0.3612, 0.8495, 0.4767], ["La", 0.2318, 0.9806, 0.7752], ["O", 0.5405, 0.0315, 0.7118], ["B", 0.9786, 0.9907, 0.8501], ["B", 0.9184, 0.9699, 0.5152], ["O", 0.0818, 0.811, 0.6893], ["O", 0.5246, 0.8436, 0.8779], ["La", 0.8305, 0.3933, 0.6319], ["O", 0.9205, 0.9394, 0.4776], ["La", 0.1908, 0.7353, 0.9515], ["O", 0.2084, 0.3556, 0.5439], ["B", 0.4735, 0.842, 0.6437], ["O", 0.0953, 0.9904, 0.8567], ["O", 0.651, 0.6209, 0.4192], ["O", 0.8379, 0.2743, 0.7965], ["O", 0.6742, 0.7509, 0.4942], ["O", 0.922, 0.5186, 0.9077], ["La", 0.0997, 0.4441, 0.9061], ["O", 0.4719, 0.2192, 0.9477], ["O", 0.1726, 0.9162, 0.9159], ["O", 0.7649, 0.5663, 0.9476], ["O", 0.7973, 0.992, 0.7754], ["B", 0.422, 0.2149, 0.6315], ["O", 0.9867, 0.0628, 0.7617], ["O", 0.8589, 0.8927, 0.9923], ["La", 0.4115, 0.729, 0.723], ["O", 0.0308, 0.5092, 0.8347], ["O", 0.0566, 0.2873, 0.9498], ["O", 0.6884, 0.3968, 0.6786], ["O", 0.8339, 0.688, 0.9004], ["O", 0.2294, 0.3661, 0.7994], ["O", 0.1045, 0.0979, 0.471], ["O", 0.7652, 0.2901, 0.88], ["O", 0.5695, 0.5793, 0.4961], ["O", 0.2968, 0.6178, 0.6724], ["O", 0.5161, 0.0105, 0.5085], ["O", 0.7793, 0.3715, 0.562], ["O", 0.1785, 0.6676, 0.4844], ["O", 0.0177, 0.7328, 0.6038], ["B", 0.597, 0.8938, 0.9027], ["B", 0.1665, 0.5747, 0.5046], ["La", 0.2863, 0.2773, 0.7294], ["O", 0.6322, 0.0836, 0.5728], ["La", 0.6542, 0.8813, 0.5594], ["La", 0.5871, 0.2415, 0.7044], ["O", 0.066, 0.5999, 0.651], ["O", 0.9812, 0.5024, 0.7361], ["O", 0.5303, 0.5858, 0.7309], ["O", 0.5806, 0.0354, 0.817], ["B", 0.2072, 0.2595, 0.5239], ["O", 0.6268, 0.8178, 0.7433], ["B", 0.8456, 0.5909, 0.9203], ["O", 0.2593, 0.3887, 0.8691], ["O", 0.3908, 0.1039, 0.7496], ["O", 0.4059, 0.1878, 0.6699], ["La", 0.3543, 0.9359, 0.8943]]}, "structure_after_r2scan": {"lattice_angstrom": [[12.272, 0.0, 0.0], [0.0, 12.272, 0.0], [0.0, 0.0, 34.054]], "sites_fractional": [["Ga", 0.0012, 0.9939, 0.4405], ["Ga", 0.2194, 0.1884, 0.449], ["Ga", 0.9986, 0.4868, 0.4471], ["Ga", 0.266, 0.7515, 0.4525], ["Ga", 0.4638, 0.9401, 0.4625], ["Ga", 0.7965, 0.2821, 0.454], ["Ga", 0.5419, 0.5337, 0.4402], ["Ga", 0.7214, 0.7323, 0.4387], ["Sb", 0.1325, 0.3599, 0.4076], ["Sb", 0.3782, 0.0986, 0.4107], ["Sb", 0.1362, 0.8678, 0.4045], ["Sb", 0.375, 0.6236, 0.4049], ["Sb", 0.6279, 0.3563, 0.4114], ["Sb", 0.877, 0.1323, 0.4044], ["Sb", 0.6133, 0.8869, 0.4059], ["Sb", 0.8951, 0.6368, 0.4081], ["Ga", 0.0015, 0.2526, 0.358], ["Ga", 0.2503, 0.9982, 0.3593], ["Ga", 0.0069, 0.7546, 0.359], ["Ga", 0.2512, 0.4963, 0.3612], ["Ga", 0.4961, 0.2415, 0.3634], ["Ga", 0.7474, 0.0035, 0.361], ["Ga", 0.5003, 0.7516, 0.3599], ["Ga", 0.7339, 0.5221, 0.3739], ["Sb", 0.125, 0.125, 0.3153], ["Sb", 0.375, 0.375, 0.3153], ["Sb", 0.125, 0.625, 0.3153], ["Sb", 0.375, 0.875, 0.3153], ["Sb", 0.625, 0.125, 0.3153], ["Sb", 0.875, 0.375, 0.3153], ["Sb", 0.625, 0.625, 0.3153], ["Sb", 0.875, 0.875, 0.3153], ["Ga", 0.0, 0.0, 0.2703], ["Ga", 0.25, 0.25, 0.2703], ["Ga", 0.0, 0.5, 0.2703], ["Ga", 0.25, 0.75, 0.2703], ["Ga", 0.5, 0.0, 0.2703], ["Ga", 0.75, 0.25, 0.2703], ["Ga", 0.5, 0.5, 0.2703], ["Ga", 0.75, 0.75, 0.2703], ["Sb", 0.125, 0.375, 0.2252], ["Sb", 0.375, 0.125, 0.2252], ["Sb", 0.125, 0.875, 0.2252], ["Sb", 0.375, 0.625, 0.2252], ["Sb", 0.625, 0.375, 0.2252], ["Sb", 0.875, 0.125, 0.2252], ["Sb", 0.625, 0.875, 0.2252], ["Sb", 0.875, 0.625, 0.2252], ["Ga", 0.0, 0.25, 0.1802], ["Ga", 0.25, 0.0, 0.1802], ["Ga", 0.0, 0.75, 0.1802], ["Ga", 0.25, 0.5, 0.1802], ["Ga", 0.5, 0.25, 0.1802], ["Ga", 0.75, 0.0, 0.1802], ["Ga", 0.5, 0.75, 0.1802], ["Ga", 0.75, 0.5, 0.1802], ["Sb", 0.125, 0.125, 0.1351], ["Sb", 0.375, 0.375, 0.1351], ["Sb", 0.125, 0.625, 0.1351], ["Sb", 0.375, 0.875, 0.1351], ["Sb", 0.625, 0.125, 0.1351], ["Sb", 0.875, 0.375, 0.1351], ["Sb", 0.625, 0.625, 0.1351], ["Sb", 0.875, 0.875, 0.1351], ["Ga", 0.9995, 0.0049, 0.0894], ["Ga", 0.2457, 0.2497, 0.0909], ["Ga", 0.9965, 0.5071, 0.0912], ["Ga", 0.2433, 0.7551, 0.0891], ["Ga", 0.5005, 0.0004, 0.0896], ["Ga", 0.7443, 0.2545, 0.0879], ["Ga", 0.5002, 0.502, 0.088], ["Ga", 0.7413, 0.7518, 0.0878], ["Sb", 0.1291, 0.3865, 0.048], ["Sb", 0.3743, 0.1299, 0.0449], ["Sb", 0.131, 0.8897, 0.0419], ["Sb", 0.3694, 0.6293, 0.0446], ["Sb", 0.6186, 0.3786, 0.0384], ["Sb", 0.882, 0.1386, 0.0446], ["Sb", 0.6062, 0.8707, 0.0402], ["Sb", 0.8682, 0.621, 0.0441], ["Ga", 0.9858, 0.2985, 0.0025], ["Ga", 0.2993, 0.9841, 0.9938], ["Ga", 0.964, 0.7855, 0.0081], ["Ga", 0.2675, 0.4845, 0.9991], ["Ga", 0.4537, 0.2838, 0.9976], ["Ga", 0.7584, 0.9943, 0.0096], ["Ga", 0.4611, 0.7578, 0.991], ["Ga", 0.7748, 0.4736, 0.9948], ["B", 0.6754, 0.0715, 0.6042], ["O", 0.7154, 0.4036, 0.7878], ["O", 0.7445, 0.0792, 0.6898], ["La", 0.4186, 0.1549, 0.8183], ["O", 0.5809, 0.0113, 0.9161], ["B", 0.399, 0.1491, 0.9289], ["B", 0.6389, 0.3068, 0.8716], ["B", 0.3815, 0.627, 0.8319], ["B", 0.7241, 0.6761, 0.8128], ["O", 0.4599, 0.4852, 0.6139], ["B", 0.7714, 0.1298, 0.6562], ["O", 0.15, 0.1897, 0.6748], ["O", 0.0009, 0.7546, 0.9561], ["O", 0.2757, 0.7538, 0.8871], ["B", 0.2839, 0.4354, 0.5319], ["La", 0.8337, 0.4155, 0.8474], ["B", 0.2225, 0.6686, 0.8702], ["O", 0.9738, 0.2825, 0.8736], ["O", 0.9521, 0.8698, 0.8608], ["O", 0.7527, 0.6887, 0.7727], ["O", 0.3396, 0.9722, 0.8252], ["O", 0.4506, 0.2987, 0.7511], ["O", 0.36, 0.1276, 0.599], ["O", 0.3794, 0.1566, 0.8891], ["La", 0.4224, 0.3841, 0.9022], ["La", 0.1208, 0.3742, 0.6427], ["B", 0.4273, 0.99, 0.728], ["O", 0.2105, 0.1488, 0.7865], ["O", 0.9387, 0.0448, 0.8285], ["La", 0.1891, 0.7277, 0.637], ["O", 0.7896, 0.249, 0.509], ["B", 0.9838, 0.6217, 0.6296], ["La", 0.526, 0.4404, 0.7886], ["La", 0.959, 0.6723, 0.8507], ["La", 0.5661, 0.5327, 0.6694], ["O", 0.2481, 0.5383, 0.5217], ["O", 0.1899, 0.538, 0.9573], ["O", 0.0952, 0.2004, 0.531], ["B", 0.6896, 0.0403, 0.9225], ["O", 0.1243, 0.6369, 0.8856], ["O", 0.3462, 0.0675, 0.949], ["O", 0.6611, 0.8373, 0.9208], ["O", 0.5102, 0.7397, 0.667], ["O", 0.2175, 0.4342, 0.7032], ["O", 0.9585, 0.9391, 0.6767], ["O", 0.2662, 0.6126, 0.8384], ["O", 0.6051, 0.2965, 0.5286], ["O", 0.1306, 0.9092, 0.6206], ["O", 0.6862, 0.2255, 0.7609], ["La", 0.6592, 0.8877, 0.6747], ["O", 0.4953, 0.6737, 0.9494], ["B", 0.3947, 0.3939, 0.6122], ["O", 0.8477, 0.9159, 0.5444], ["B", 0.7498, 0.2998, 0.7793], ["B", 0.26, 0.5374, 0.7072], ["B", 0.6079, 0.6696, 0.5093], ["La", 0.9295, 0.6761, 0.7261], ["La", 0.0463, 0.2295, 0.8137], ["O", 0.3879, 0.4081, 0.5363], ["O", 0.5858, 0.6829, 0.5482], ["La", 0.7248, 0.1067, 0.8254], ["La", 0.1181, 0.5165, 0.7818], ["O", 0.5293, 0.8717, 0.6178], ["B", 0.6932, 0.739, 0.7426], ["O", 0.8768, 0.5927, 0.6397], ["B", 0.056, 0.8954, 0.6898], ["O", 0.7336, 0.9782, 0.6137], ["O", 0.369, 0.3942, 0.9751], ["La", 0.4697, 0.1601, 0.538], ["O", 0.5773, 0.2458, 0.8462], ["La", 0.9565, 0.3665, 0.5344], ["O", 0.6499, 0.7389, 0.8308], ["O", 0.736, 0.0592, 0.9585], ["B", 0.0805, 0.9894, 0.9117], ["O", 0.7816, 0.5987, 0.8324], ["B", 0.779, 0.6439, 0.6241], ["O", 0.9499, 0.3436, 0.6876], ["B", 0.9844, 0.3834, 0.7233], ["O", 0.0416, 0.3132, 0.7481], ["La", 0.9335, 0.8872, 0.6074], ["La", 0.2559, 0.025, 0.6482], ["O", 0.4539, 0.2946, 0.6073], ["O", 0.0635, 0.5126, 0.4977], ["O", 0.2872, 0.3923, 0.6163], ["O", 0.9847, 0.026, 0.9261], ["O", 0.895, 0.392, 0.4676], ["O", 0.9903, 0.0408, 0.5306], ["O", 0.3893, 0.894, 0.7454], ["B", 0.0611, 0.106, 0.5108], ["O", 0.0144, 0.6847, 0.7835], ["O", 0.3507, 0.84, 0.6467], ["O", 0.3855, 0.3548, 0.8322], ["O", 0.8579, 0.3559, 0.9806], ["O", 0.4104, 0.6916, 0.8012], ["B", 0.2745, 0.3661, 0.8369], ["O", 0.7601, 0.0398, 0.8913], ["O", 0.1376, 0.9647, 0.7035], ["O", 0.7462, 0.7334, 0.7068], ["B", 0.7154, 0.3013, 0.5331], ["O", 0.6074, 0.411, 0.8819], ["O", 0.7744, 0.7528, 0.6187], ["La", 0.512, 0.8619, 0.809], ["O", 0.268, 0.5798, 0.7449], ["La", 0.6049, 0.6584, 0.8994], ["La", 0.8552, 0.8688, 0.9268], ["B", 0.9162, 0.0164, 0.7854], ["La", 0.8863, 0.1974, 0.9263], ["O", 0.2742, 0.2065, 0.5021], ["O", 0.4533, 0.57, 0.8543], ["O", 0.3484, 0.8528, 0.9724], ["La", 0.9842, 0.1327, 0.7009], ["O", 0.6836, 0.1598, 0.6301], ["O", 0.6997, 0.5654, 0.6189], ["O", 0.8699, 0.1706, 0.6457], ["O", 0.9743, 0.3782, 0.5983], ["La", 0.5633, 0.4813, 0.5561], ["O", 0.3614, 0.8415, 0.4764], ["La", 0.2146, 0.9739, 0.7729], ["O", 0.5156, 0.9974, 0.7041], ["B", 0.9923, 0.9691, 0.8531], ["B", 0.9134, 0.9593, 0.5165], ["O", 0.0704, 0.7832, 0.6915], ["O", 0.5016, 0.8589, 0.8823], ["La", 0.8089, 0.3704, 0.6345], ["O", 0.915, 0.9313, 0.4785], ["La", 0.1816, 0.7296, 0.9508], ["O", 0.1964, 0.3579, 0.5375], ["B", 0.4602, 0.8153, 0.642], ["O", 0.0928, 0.0028, 0.869], ["O", 0.6519, 0.6118, 0.4165], ["O", 0.8446, 0.2621, 0.7984], ["O", 0.6698, 0.7465, 0.4907], ["O", 0.9066, 0.5177, 0.9073], ["La", 0.0816, 0.4291, 0.9112], ["O", 0.4671, 0.2263, 0.9456], ["O", 0.1599, 0.9356, 0.9309], ["O", 0.7484, 0.5537, 0.9486], ["O", 0.8174, 0.9854, 0.7765], ["B", 0.4007, 0.2042, 0.6247], ["O", 0.0062, 0.0431, 0.7644], ["O", 0.8538, 0.8836, 0.995], ["La", 0.4091, 0.7053, 0.7292], ["O", 0.0065, 0.4828, 0.834], ["O", 0.044, 0.2786, 0.9532], ["O", 0.6537, 0.3669, 0.6756], ["O", 0.8171, 0.6865, 0.9058], ["O", 0.2079, 0.3584, 0.8051], ["O", 0.0956, 0.0935, 0.4729], ["O", 0.7405, 0.2678, 0.8821], ["O", 0.5721, 0.5713, 0.4929], ["O", 0.2976, 0.6038, 0.6777], ["O", 0.5172, 0.993, 0.5092], ["O", 0.7576, 0.3719, 0.5616], ["O", 0.1654, 0.6716, 0.4811], ["O", 0.0057, 0.709, 0.6061], ["B", 0.5802, 0.9004, 0.9065], ["B", 0.1587, 0.5756, 0.5], ["La", 0.2715, 0.2595, 0.7308], ["O", 0.6113, 0.0746, 0.5726], ["La", 0.6382, 0.8779, 0.5555], ["La", 0.5748, 0.2044, 0.7056], ["O", 0.0676, 0.5677, 0.647], ["O", 0.971, 0.4911, 0.7334], ["O", 0.5221, 0.552, 0.7341], ["O", 0.5622, 0.0399, 0.8062], ["B", 0.1952, 0.2543, 0.5237], ["O", 0.5986, 0.793, 0.7465], ["B", 0.8289, 0.5853, 0.9227], ["O", 0.2389, 0.3771, 0.875], ["O", 0.3638, 0.0796, 0.7372], ["O", 0.3945, 0.1949, 0.6643], ["La", 0.3244, 0.9432, 0.893]]}, "definitions": "The barrier for holes is the channel's valence edge less the insulator's, and that for electrons is the insulator's conduction edge less the channel's. By our own rule, the glass's valence edge passes over one filled level for every 20 anions, which in oxides usually puts it 0.2 to 0.7 eV under the highest, and with nitrogen can put it further. Its conduction edge passes over up to as many empty levels that are spread over fewer than ten atoms.", "run_times": ["r²SCAN and HSE06 on the channel's crystal in our DFT code (8 atoms): 64 s on 16 vCPUs (AMD EPYC).", "melt, quench and vibrations of the glass with PET-MAD, 6 runs (105 atoms): 2,543 to 3,599 s each on 4 vCPUs (AMD EPYC).", "r²SCAN relaxation of the glass in our DFT code, 6 runs (105 atoms): 509 to 1,582 s each on 16 vCPUs (AMD EPYC, Intel Xeon).", "levels of the glass in our DFT code, once with HSE06 and twice with dielectric-dependent PBE0, 6 runs (105 atoms): 310 to 677 s each on 16 vCPUs (AMD EPYC, Intel Xeon).", "melt and quench of the insulator on the channel with PET-MAD, 10 runs (260 atoms): 975 to 1,771 s each on 16 vCPUs (AMD EPYC).", "r²SCAN relaxation of the stack in our DFT code, 10 runs (260 atoms): 369 to 1,044 s each on 16 vCPUs (AMD EPYC, Intel Xeon)."]}